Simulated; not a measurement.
{"property": "capture of carriers at a defect's level", "host": "diamond", "formula": "C", "space_group": "Fd-3m", "defect": "Mo on a site of C", "symbol": "Mo_C", "level": "(+2/+1)", "series": ["Capture at the levels of Mo_C in diamond", "Capture at the (+2/+1) level of Mo_C in diamond, alone and with a neighbouring defect", "Capture at the (+2/+1) level of defects on a site of C in diamond", "Capture at the (+2/+1) level of Mo on a group-IV site, in several hosts"], "method": "Every value is calculated by DFT, and not measured, in our plane-wave PAW DFT code. Each is under its method's name: the screened hybrid HSE06; DD-r²SCAN, which is r²SCAN with a share of 1/ε∞ = 0.173 of unscreened exact exchange; the middle-range hybrid HISS; or plain r²SCAN, whose gap is too narrow. The cell has 216 sites, on r²SCAN's lattice, with a shifted 2×2×2 k-mesh and smooth cutoffs centred on 390 eV (HSE06 and HISS) and 450 eV (DD-r²SCAN and r²SCAN). Each charge's start came from a search of many sites, shapes and spins in r²SCAN and HSE06. HSE06 relaxed those starts. To find two states that a downhill path joins, one charge's structure is then given the other charge and relaxed. Each method relaxed both states at those spins, and followed each along the line through the minima, with closed shells kept unpolarised. Lower electronic states were searched for at both minima's structures, and not at the other points. The points take a looser SCF tolerance than the default, which moved a test's energy by under 0.2 meV. Where the carrier leaves its orbital on the defect, the difference of the two curves is extended as a straight line. Levels have Kumagai and Oba's correction (Phys. Rev. B 89, 195205), and count from that method's own band edges. Cross-sections follow Alkauskas, Yan and Van de Walle (Phys. Rev. B 90, 075202), on each method's anharmonic curves. All take HSE06's electron–phonon coupling with the bands within 26 meV of the edge, uncorrected for the cell's charge, and a point charge's Sommerfeld factor at HSE06's harmonic mean mass. That analysis is by our own code. There is no spin–orbit coupling, dispersion term, vibrational entropy or narrowing of the gap by vibrations.", "lab_check": {"result": "This kind missed most of the marks that were set before it was compared with measurements. Only its levels passed. The figures are HSE06's, mostly for Si, Ge and GaN, and no gate oxide or silicon nitride was checked.", "levels": "Passed in HSE06 and DD-r²SCAN, and missed in the other two. 55 of 57 were found, and missed by 0.13 eV on average (10% of the gap), and by up to 0.67. DD-r²SCAN's missed by 0.13, HISS's by 0.18 and r²SCAN's by 0.28. Differences within a host missed by 0.14 eV, which is 90% of their mean size, though those over 0.2 eV had the right sign in 93% of pairs. The only three in oxides (Ga₂O₃ and ZnO) were all about 0.4 eV too shallow (34 to 71% of their depth). HSE06's gaps of GaN and AlN are 8% too narrow, and the other hybrids' 5 to 16% too wide. Oxides' gaps may be further off.", "relaxation_energies": "Missed. 20 were too large by 0.17 eV on average (53% of the measured mean), as an offset and not a factor, and the other hybrids' were larger still. In GaN about 0.07 eV of that comes from how the measured ones are defined. Changes within a host were good to 28%, and those over 0.1 eV had the right sign in 96% of pairs. Ten phonon energies were 37% too low, largely as they leave out the ions beyond the cell.", "light": "Missed. All 16 energies were too low, by 0.45 eV on average (17%; DD-r²SCAN's missed by 12% and HISS's by 11%) and by up to 1.3 in ZnO, though changes over 0.2 eV within a host all had the right sign. Ten widths in GaN were within 11% on average, but their order was unreliable.", "cross_sections": "Missed badly. 30 of 44 got a value. The 16 that release under three times their relaxation energy were off by a median factor of 10, and by up to 10⁵. The other 14 were off by a median factor of about 6,000, and by up to 10¹⁰ or more, nearly all too low, as were all 7 at attractive centres.", "barriers": "Missed. The cross-sections' own had a value for only 11, which missed by 0.02 eV on average, or as much as their size. Of the 16 classical barriers on the curves, 8 were under 0.1 eV, and the rest were 0.12 to 2.3 eV. So a high barrier or a small cross-section here doesn't show that the real capture is slow."}, "known_error": "A random sample, of 69 levels of 25 defects, was repeated in HSE06 in a cell about twice as large, at one k-point. In gaps over 2 eV the levels moved by 0.3% of the gap on average, the relaxation energies by 1.5% of their mean and the barriers by 5% of theirs. In narrower gaps those were 1.3%, 7% and 27%, the last mostly in a few cases. Cross-sections typically moved under twofold, but at worst by over 10⁵ (in Ge). By the later, fuller set of those repeats, about one in nine distances between the minima, and one in seven Huang–Rhys factors, moved by 10% or more. Searching 26 crossings in all coordinates changed their barriers by about 20% of their mean, and lowered 5 by over 0.1 eV. In a small cell, VASP's HSE06 repeated 172 sums of the two relaxation energies to 0.3% of their mean in the wider gaps, and to 0.5% in the narrower. In one more it ended in another electronic state, and was 55% higher. A barrier that rests on an extended curve is rough. Searching 47 defects again, with three times the random moves, found a state that was over 0.1 eV lower at 5 of their 154 stable charges (3%), all in oxides.", "definitions": "Q is the mass-weighted distance along the straight line from the higher charge's minimum (x = 0) to the lower's (x = 1). A charge's relaxation energy is its energy at the other's structure above its own minimum. Its phonon energy is from the cell's curvature along Q about that minimum, and its Huang–Rhys factor counts the phonons in its relaxation. A barrier on the curves is the least classical energy at which the two states meet, with the carrier at its band's edge. Tunnelling or a crossing off the line can make a real activation energy far lower, and a repulsive centre's field adds to it. Marcus's is (released − λ)²/4λ, for the mean relaxation energy λ, where the two are within twofold. A capture is inverted if it releases more than the final charge's relaxation energy. Light's energies are vertical ones, between the level and that band's edge. They're given where they lie in the gap and both charges keep the carrier on the defect, and don't show that it glows. A width is at half height, for a Gaussian. It takes one vibration along the line for all those in the cell, and so is narrower than they would give wherever soft and stiff ones both take part. A cross-section is for direct capture by many phonons alone, into one final structure, and is the coefficient over √(3kT/m), with the density-of-states mass. It leaves out capture through excited or hydrogen-like states, other vibrations, Auger capture and light, so a real one can be far larger. The carrier is taken to be in its band, though many oxides trap holes by themselves. A host's atom between the sites, with an empty site beside it, has sometimes just swung aside by about 1 Å, with its bonds whole. A small v is a vacancy.", "notes_with_values_in_HSE06_unless_they_name_another_method": ["Some of these results are doubtful; see the notes after them."], "band_gap_eV": {"HSE06": 5.29, "DD-r²SCAN": 5.59, "HISS": 6.02, "r²SCAN": 4.36}, "level_above_valence_band_eV": {"HSE06": 0.12, "DD-r²SCAN": 0.14, "HISS": 0.25, "r²SCAN": -0.3}, "distance_between_the_minima_u½Å": {"HSE06": 5.5, "DD-r²SCAN": 5.49, "HISS": 5.47, "r²SCAN": 5.49}, "longest_move_of_an_atom_Å": {"HSE06": 0.53, "DD-r²SCAN": 0.53, "HISS": 0.53, "r²SCAN": 0.53}, "states": [{"charge": 2, "net_spin_μB": 0, "structure_in_HSE06": "One Mo lies 0.55 Å from a 4-fold site of C, with 12 C at 1.81 to 2.68 Å. Only an atom's twelve nearest neighbours are counted, and others may be as near as the last.", "relaxation_energy_eV": {"HSE06": 1.13, "DD-r²SCAN": 1.07, "HISS": 1.12, "r²SCAN": 0.97}, "phonon_energy_meV": {"HSE06": 42, "DD-r²SCAN": 42, "HISS": 42, "r²SCAN": 41}, "Huang_Rhys_factor": {"HSE06": 27.0, "DD-r²SCAN": 25.0, "HISS": 26.0, "r²SCAN": 24.0}}, {"charge": 1, "net_spin_μB": 1, "structure_in_HSE06": "One Mo lies on a 4-fold site of C, with 12 C at 1.85 to 2.60 Å. Only an atom's twelve nearest neighbours are counted, and others may be as near as the last.", "relaxation_energy_eV": {"HSE06": 0.61, "DD-r²SCAN": 0.67, "HISS": 0.67, "r²SCAN": 0.65}, "phonon_energy_meV": {"HSE06": 27, "DD-r²SCAN": 27, "HISS": 27, "r²SCAN": 28}, "Huang_Rhys_factor": {"HSE06": 23.0, "DD-r²SCAN": 24.0, "HISS": 25.0, "r²SCAN": 24.0}}], "electron_capture": {"reaction": "Mo_C(+2) + e⁻ → Mo_C(+1)", "centre": "attractive", "energy_released_eV": {"HSE06": 5.17, "DD-r²SCAN": 5.44, "HISS": 5.77, "r²SCAN": 4.66}, "barrier_on_the_curves_eV": {"HSE06": "not found, as the level stops moving", "DD-r²SCAN": "not found, as the level stops moving", "HISS": "not found, as the level stops moving", "r²SCAN": "not found, as the level stops moving"}, "Marcus's_barrier_eV": {"HSE06": "over 2.5", "DD-r²SCAN": "over 2.5", "HISS": "over 2.5", "r²SCAN": "over 2.5"}, "emitted_light_eV": {"HSE06": 4.56, "DD-r²SCAN": 4.78, "HISS": 5.1, "r²SCAN": 4.02}, "its_width_at_0_K_eV": {"HSE06": 0.18, "DD-r²SCAN": 0.19, "HISS": 0.2, "r²SCAN": 0.18}, "no_cross_section": "The curves give none."}, "hole_capture": {"reaction": "Mo_C(+1) + h⁺ → Mo_C(+2)", "centre": "repulsive", "energy_released_eV": {"HSE06": 0.12, "DD-r²SCAN": 0.14, "HISS": 0.25, "r²SCAN": -0.3}, "Marcus's_barrier_eV": {"HSE06": 0.16, "DD-r²SCAN": 0.15, "HISS": 0.12, "r²SCAN": 0.38}, "absorbed_light_that_frees_the_carrier_eV": {"HSE06": 0.74, "DD-r²SCAN": 0.81, "HISS": 0.92, "r²SCAN": 0.34}, "doubts_on_the_cross_section": "In r²SCAN the curves cross close to the minimum at which the coupling was taken, where a coupling that is linear in the move vanishes, so the cross-section may be off tenfold or more, mostly by being too small.", "direct_multiphonon_cross_section_at_300_K_cm²": {"HSE06": 2.5e-23, "DD-r²SCAN": 1.2e-23, "HISS": 3.8e-23, "r²SCAN": "under 1e-24"}, "its_range_among_the_hybrids_in_decades": 0.5, "in_HSE06": {"coupling_eV_per_u½Å": 0.023, "coupling_taken_at": "Mo_C(+2)", "Sommerfeld_factor_at_300_K": 0.00097, "coefficient_at_300_K_cm³_per_s": 3.7e-16, "cross_section_cm²": {"150 K": "under 1e-24", "450 K": 2.2e-21}, "its_activation_energy_near_300_K_eV": 0.34}}, "agreement_between_methods": {"the_level_lies": {"in the gap's lower half": "HSE06, DD-r²SCAN and HISS", "outside the gap": "r²SCAN"}, "the_electron's_capture_is": {"inverted": "HSE06, DD-r²SCAN, HISS and r²SCAN"}, "the_hole's_capture_is": {"not inverted": "HSE06, DD-r²SCAN, HISS and r²SCAN"}, "range_of_λ_among_the_hybrids_as_percent_of_its_mean": 3}, "atoms_in_HSE06": {"orbital_that_takes_the_carrier": "By Löwdin's projections at x = 0.4 and one k-point, which can make like atoms differ, it has 72% on Mo1 (mostly d), and 1% on the half of the atoms that is furthest from the defect.", "bonds_and_near_distances_that_change_most_Å_from_+2_to_+1": ["C9–Mo1 2.518 → 2.980", "C7–Mo1 2.517 → 2.962", "C8–Mo1 2.518 → 2.961", "C6–Mo1 2.160 → 2.599", "C5–Mo1 2.160 → 2.599", "C10–Mo1 2.977 → 2.563"], "columns": "atom | place at x = 0, in Å from the defect's middle | move to x = 1, in Å | moments at x = 0 and 1, in μB", "nearest_atoms": ["Mo1 | 0.00 0.00 0.00 | 0.30 -0.31 -0.31 | 0.00 0.73", "C1 | -0.71 -1.50 0.71 | -0.08 0.14 0.04 | 0.00 0.02", "C2 | -0.71 0.71 -1.50 | -0.08 0.04 0.14 | 0.00 0.02", "C3 | 1.50 0.71 0.71 | -0.10 0.04 0.04 | 0.00 0.02", "C4 | 1.22 -1.22 -1.22 | 0.18 -0.14 -0.14 | 0.00 0.02", "C5 | -1.51 1.51 -0.34 | -0.03 0.02 0.02 | 0.00 0.01", "C6 | -1.51 -0.34 1.51 | -0.03 0.02 0.02 | 0.00 0.01", "C7 | -0.57 0.57 2.39 | -0.02 0.01 -0.01 | 0.00 0.00", "C8 | -0.57 2.39 0.57 | -0.02 -0.01 0.01 | 0.00 0.00", "C9 | -2.39 0.57 0.57 | -0.01 0.02 0.02 | 0.00 0.00", "C10 | 0.30 -2.09 -2.09 | 0.02 -0.02 -0.02 | 0.00 0.01"]}, "curves_in_HSE06": {"columns": "x | Q in u½Å | the cell's energy in eV above its own minimum, of Mo_C(+2) | of Mo_C(+1). Brackets mark a point that the curve leaves out, as one charge's electrons are changing their state there or before it, and a dash one that wasn't obtained.", "points": ["-0.56 | -3.06 | 2.605 | (3.312)", "-0.42 | -2.29 | 1.411 | 2.233", "-0.28 | -1.55 | 0.616 | 1.490", "-0.17 | -0.93 | 0.207 | 1.046", "0.00 | 0.00 | 0.000 | 0.613", "0.20 | 1.10 | 0.221 | 0.350", "0.40 | 2.20 | 0.680 | 0.261", "0.60 | 3.30 | 1.041 | 0.198", "0.80 | 4.40 | 1.135 | 0.078", "1.00 | 5.50 | (1.129) | 0.000", "1.30 | 7.14 | (1.476) | 0.320", "1.40 | 7.69 | (1.779) | 0.614", "1.57 | 8.65 | (2.606) | 1.423", "1.74 | 9.59 | (3.825) | 2.625"]}, "host_crystal": {"primitive_cell_Å": ["0.0000 1.7799 -1.7799", "-1.7799 -1.7799 0.0000", "0.0000 1.7799 1.7799"], "supercell_matrix": [[-3, 0, 3], [-3, 0, -3], [-3, -6, -3]], "nearest_image_Å": 10.7, "means_over_directions_in_r²SCAN": {"optical_permittivity": 5.78, "static_permittivity": 5.78}, "masses_of_one_band_and_valley_in_HSE06": {"electron": {"density_of_states": 0.48, "harmonic_mean": 0.37}, "hole": {"density_of_states": 0.61, "harmonic_mean": 0.33}}}, "notes_on_the_results": {"notes_with_values_in_HSE06_unless_they_name_another_method": ["At the other charge's structure Mo_C(+2) has a lower electronic state than the one whose values are given: by 0.07 eV in r²SCAN (net spin 1.1 μB).", "In HSE06, DD-r²SCAN, HISS and r²SCAN the level stops moving along the line before it reaches the conduction band. An excited state, which an extended curve may follow, or other motions could still take it there, so this doesn't show that electrons are captured slowly.", "In HSE06 and HISS the curves leave out one or more points at or between the minima, from where the energy or slope breaks from their trend, so barriers beyond that are less sure.", "In r²SCAN the level lies outside the gap, so one of the two charges would give up its carrier to a band."]}, "run_times": ["HSE06 relaxation and search for lower electronic states in our DFT code, 3 runs (216 atoms): 21 to 40 s each on one H100.", "HSE06 in our DFT code: both charges' relaxations, the points of both curves, and the searches for lower electronic states (216 atoms): 214 s on one H100.", "HSE06 relaxation of the perfect supercell, and band edges in the primitive cell, in our DFT code (216 atoms): 9 s on one H200.", "HSE06 electron–phonon couplings with the band edges in our DFT code (216 atoms): 118 s on one H100.", "DD-r²SCAN in our DFT code: both charges' relaxations, the points of both curves, and the searches for lower electronic states (216 atoms): 290 s on one H100.", "DD-r²SCAN relaxation of the perfect supercell, and band edges in the primitive cell, in our DFT code (216 atoms): 23 s on one H200.", "HISS in our DFT code: both charges' relaxations, the points of both curves, and the searches for lower electronic states (216 atoms): 372 s on one H100.", "HISS relaxation of the perfect supercell, and band edges in the primitive cell, in our DFT code (216 atoms): 27 s on one H200.", "r²SCAN in our DFT code: both charges' relaxations, the points of both curves, and the searches for lower electronic states (216 atoms): 1,901 s on 32 vCPUs (AMD EPYC 9755).", "r²SCAN relaxation of the perfect supercell, and band edges in the primitive cell, in our DFT code (216 atoms): 22 s on 32 vCPUs (AMD EPYC)."]}